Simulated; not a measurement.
{"formula": "Cs2SrUSe4", "space_group": "P2/m", "property": "band gap", "method": {"name": "HSE06, without phonons or spin–orbit coupling", "program": "dft", "known_error": "We have no test on such magnets, and in our tests on four magnetic dioxides of actinides HSE06 missed the measured gap by 0.3 eV on average."}, "notes": ["Whether the gap is direct is judged in the zone of the magnetic cell, which is twice as large as the crystal's primitive cell and folds its bands.", "Spin–orbit coupling, which is left out, splits a partly filled f shell, and may change this gap markedly.", "The remaining notes are on the crystal's structure and ground state.", "A partly filled 5f shell has several states in r²SCAN, and a calculation can end in one that is up to 0.1 eV per atom above the lowest, with another gap and another ranking of the magnetic orders.", "The ground state's moments on uranium are the spins alone, without the orbital moments that spin–orbit coupling brings. The real moments on uranium, and their order, may be quite different, or they may vanish.", "r²SCAN puts the filled 5f levels of uranium too high and the empty ones too low, so the real gap may be much wider than r²SCAN's.", "r²SCAN+rVV10 can choose the wrong magnetic order, or give one to a crystal that really has none."], "values": {"band_gap_eV": 2.38, "gap_type": "indirect", "least_direct_gap_eV": 2.61, "band_gap_with_spin_orbit_eV": null}, "structure": {"cell": {"a": 7.608, "b": 4.398, "c": 8.66, "beta": 106.87}, "sites": [["Cs", "1a", 0, 0, 0], ["Cs", "1e", 0.5, 0.5, 0], ["Sr", "1f", 0, 0.5, 0.5], ["U", "1g", 0.5, 0, 0.5], ["Se", "2m", 0.2581, 0, 0.691], ["Se", "2n", 0.2894, 0.5, 0.3118]], "relaxed_in": "r²SCAN+rVV10", "starting_structure": "a calculated one from the Alexandria database"}, "ground_state": {"method": "r²SCAN+rVV10", "program": "dft", "energy_above_hull_meV_per_atom": 0, "band_gap_eV": 0.62, "band_gap_with_spin_orbit_eV": 0.6, "magnetic_order": "antiferromagnetic"}, "notes_on_the_results": {"notes": ["HSE06 with spin–orbit coupling isn't set up here for magnets. The change that the coupling makes in r²SCAN+rVV10 would leave a gap of 2.36 eV, but what it does to this partly filled shell there needn't hold in HSE06."]}, "run_times": {"this_property": ["HSE06 single point with band energies (16 atoms, 18 k-points, bands at 7 k-points, spin-polarised): 28 min on 16 vCPUs (Intel Xeon).", "HSE06 single point with band energies (16 atoms, 18 k-points, bands at 7 k-points, spin-polarised): 13 min on 32 vCPUs (Intel Xeon).", "PBEsol+U single point, 2 runs (16 atoms, 6 k-points, spin-polarised): 13 s to 2.1 min each on 4 vCPUs (AMD EPYC).", "PBEsol+U search for the lowest filling of the orbitals (16 atoms, 6 k-points, spin-polarised, light settings): 2.7 min on 4 vCPUs (AMD EPYC).", "Together these used 15 vCPU-hours."]}}